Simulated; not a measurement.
{"formula": "C10H8O6Zn", "space_group": "C2/c", "property": "large polarons", "method": {"name": "r²SCAN+rVV10, by Fröhlich's model and Feynman's solution of it, from the band masses, the Born charges and the vibrations at Γ, with the response to a field in r²SCAN", "program": "dft", "known_error": "In our tests on six simple semiconductors and halides, the electrons' coupling lay within 20% of the value that follows from measurements in five (listed by Devreese, arXiv:cond-mat/0004497) and was half of it in CuCl (whose measured phonon we took from memory), and holes, edges of d or f bands and compounds of Pb, Bi or Po weren't tested."}, "notes": ["Masses are in electron masses, at the polar phonons' energy from each band edge, and α is the Fröhlich coupling. The model leaves out short-range forces, which can trap a carrier whatever its α.", "Here k is in the reciprocal vectors of the cell that is given.", "The remaining notes are on the crystal's structure and ground state.", "The gap in r²SCAN+rVV10 is typically 20 to 30% too narrow, by our tests."], "caution": "Some of these results are doubtful; see the notes after them.", "values": {"electron_frohlich_coupling": null, "electron_polaron_binding_meV": null, "electron_polaron_mass_m_e": null, "hole_frohlich_coupling": 6.24, "hole_polaron_binding_meV": null, "hole_polaron_mass_m_e": null, "mean_longitudinal_polar_phonon_meV": 42}, "structure": {"cell": {"a": 16.44, "b": 8.464, "c": 7.261, "beta": 97.66}, "sites": [["Zn", "4e", 0, 0.0859, 0.25], ["H", "8f", 0.0524, 0.3965, 0.018], ["H", "8f", 0.1393, 0.5078, 0.122], ["H", "8f", 0.1533, 0.3256, 0.0046], ["H", "8f", 0.24, 0.0989, 0.7852], ["C", "8f", 0.0965, 0.128, 0.5945], ["C", "8f", 0.1145, 0.3898, 0.0905], ["C", "8f", 0.1741, 0.1936, 0.5405], ["C", "8f", 0.178, 0.2791, 0.3752], ["C", "8f", 0.2461, 0.1662, 0.6613], ["O", "8f", 0.0278, 0.1641, 0.5037], ["O", "8f", 0.1024, 0.0375, 0.7337], ["O", "8f", 0.1077, 0.3055, 0.2583]], "relaxed_in": "r²SCAN+rVV10", "starting_structure": "a measured one from the Crystallography Open Database"}, "ground_state": {"method": "r²SCAN+rVV10", "program": "dft", "energy_above_hull_meV_per_atom": 234, "magnetic_order": "none"}, "notes_on_the_results": {"notes": ["ε∞ is 2.83 and ε₀ is 4.08, and 1/ε∞ − 1/ε₀, as a mean over directions, is 0.110. The longitudinal polar modes that screen most lie between 14 and 185 meV. One mean stands for them only roughly.", "Electrons, at the zone-boundary point k = (0.5, 0.5, −0.5): the conductivity mass is 4.2, and α uses ⟨√m⟩² = 5.2. Summed over the polar modes, α is 5.29, and with a mean phonon of 41 meV the length √(ħ/2mω) is 4.2 Å. The polaron is bound by 235 meV, and its mass is 42. With the band's anisotropy, the coupling adds to the polaron's mass, to first order, as α = 8.30 would in a round band. By direction and band, the masses run from about 1.2 to 41 or more, so one mass stands for them only roughly. The polaron's mass is unsure, since at so strong a coupling it rises steeply with any error in α, and the carrier may trap itself. Many carriers would lie further from the edge than the band was followed, so the conductivity mass and the polaron's mass are rough. None of these numbers for the electrons counts as a value, since in r²SCAN+rVV10 another valley at a point near k = (0.98, 0, −0.38), or a flat stretch of the band, lies within 0.05 eV of their edge, and the model leaves that out.", "Holes, at a point near k = (0.5, 0, −0.3): the conductivity mass is 8.7, and α uses ⟨√m⟩² = 7.6. Summed over the polar modes, α is 6.24, and with a mean phonon of 42 meV the length √(ħ/2mω) is 3.5 Å. The polaron is bound by 292 meV, and its mass is 84. By direction and band, the masses run from about 4.3 to 18 or more, so one mass stands for them only roughly. The polaron's binding and mass count as no value, since so strongly coupled a carrier may well trap itself and hop, which a large polaron's model doesn't describe. At the zone-boundary point k = (0.5, 0.5, −0.5) the valence bands are within 0.03 eV of this edge, which a parabola with that conductivity mass wouldn't be, so the holes' values are rough.", "Each band within 0.12 eV of an edge is calculated out to 0.4 Å⁻¹ from it, and interpolated smoothly between the calculated directions. The conductivity mass is from the carriers' mean squared speed in those bands, by Boltzmann's weights. Their kT is set to two fifths of the phonons' energy, so that a parabolic band's current would be carried at that energy.", "For the coupling and the range of masses, a band is taken as a parabola in each direction, which understates α and the polaron's mass where it flattens further out. Where it doesn't reach the phonons' energy, the parabola is fitted where it comes nearest to that, and is rough. In the coupling, a split-off band counts by its Boltzmann factor at 300 K, or is left out if it's over 0.04 eV away and flat in some direction. A polaron's mass is the conductivity mass times the factor that Feynman's whole solution gives for the ellipsoid that best fits its band.", "The lowest vibration at Γ, at 53 cm⁻¹, is too near zero to tell whether the crystal would distort."]}, "run_times": {"this_property": ["r²SCAN+rVV10 finite-difference Γ-point phonons with their ground state (50 atoms, 32 k-points): 11 min on 16 vCPUs (Intel Xeon).", "r²SCAN DFPT permittivity and Born charges with their ground state (50 atoms, 32 k-points, further k-points of its own for the field's response): 46 s on 16 vCPUs (Intel Xeon).", "r²SCAN+rVV10 single point with band energies, 4 runs (50 atoms, 24 k-points): from 5 s (bands at 11 k-points) to 40 s (bands at 196 k-points) on 16 vCPUs, summing to 80 s.", "Together these used 3.6 vCPU-hours."]}}